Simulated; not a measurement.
{"formula": "CrNb2Se2S4", "space_group": "Pm", "property": "relaxed structure and formation energy", "method": {"name": "r²SCAN+rVV10", "program": "dft", "known_error": "On layered crystals in our tests, it missed measured formation enthalpies by 0.08 eV per atom and volumes by 1.9% on average. Its competing phases and elements may have used any of our builds. Put on one zero, their energies agreed within 0.13 meV per atom in nine of ten, but about one magnetic run in fifty ended in another state."}, "notes": ["A learned potential took the relaxation's first steps, and DFT finished it. No distortion of lower symmetry was looked for, except any that an order of spins or orbitals brings, so the crystal may be unstable against one.", "The hull is built from a list of measured and predicted phases of these elements, in the same method. Most of those were relaxed by a learned potential and then loosely by DFT, which in a few left the potential's cell as it was.", "In our tests the cohesive energies of 22 transition metals missed by 0.4 eV per atom on average, and a compound carries its elements' errors in proportion.", "The states at the Fermi level are averaged over about 0.1 eV.", "A label such as Cr1 counts that element's sites, in the structure's order.", "Our list of phases has no other structure of this formula, so none was compared.", "Without a U, r²SCAN+rVV10 can turn an insulating sulfide or selenide with moments into a metal, as r²SCAN did GaV₄S₈ in our tests, though most such metals had no gap in HSE06 either.", "r²SCAN+rVV10 can give a metal moments that are too large, or that the real one lacks, and can choose the wrong order."], "structure": {"cell": {"a": 5.781, "b": 3.339, "c": 18.759, "beta": 95.95}, "sites": [["Cr", "1a", 0, 0, 0], ["Cr", "1b", 0.4964, 0.5, 1], ["Nb", "1a", 0.2133, 0, 0.6637], ["Nb", "1a", 0.7756, 0, 0.3325], ["Nb", "1b", 0.2775, 0.5, 0.3325], ["Nb", "1b", 0.7114, 0.5, 0.6637], ["Se", "1a", 0.3024, 0, 0.9163], ["Se", "1a", 0.3588, 0, 0.0837], ["Se", "1b", 0.8053, 0.5, 0.9167], ["Se", "1b", 0.8614, 0.5, 0.0833], ["S", "1a", 0.0804, 0, 0.2492], ["S", "1a", 0.1363, 0, 0.4159], ["S", "1a", 0.8526, 0, 0.5805], ["S", "1a", 0.9085, 0, 0.7472], ["S", "1b", 0.3522, 0.5, 0.5799], ["S", "1b", 0.4086, 0.5, 0.7477], ["S", "1b", 0.5803, 0.5, 0.2487], ["S", "1b", 0.6366, 0.5, 0.4164]], "relaxed_in": "r²SCAN+rVV10", "before_relaxation": {"source": "a calculated one from the Alexandria database", "space_group": "P3m1", "cell": {"a": 3.317, "c": 20.721}, "sites": [["Cr", "1a", 0, 0, 0], ["Nb", "1a", 0, 0, 0.3486], ["Nb", "1b", "1/3", "2/3", 0.6752], ["Se", "1b", "1/3", "2/3", 0.0745], ["Se", "1b", "1/3", "2/3", 0.9256], ["S", "1a", 0, 0, 0.599], ["S", "1a", 0, 0, 0.7515], ["S", "1b", "1/3", "2/3", 0.2723], ["S", "1b", "1/3", "2/3", 0.4247]]}}, "values": {"formation_energy_eV_per_atom": -0.99, "energy_above_hull_meV_per_atom": 98, "cohesive_energy_eV_per_atom": 4.88, "band_gap_eV": 0.0, "states_at_fermi_level_per_eV_per_atom": 0.26, "unenhanced_sommerfeld_coefficient_mJ_per_K2_per_mol_of_atoms": 0.61, "density_g_per_cm3": 4.83, "volume_Å3_per_atom": 20.01, "magnetic_order": "antiferromagnetic", "kind_of_order_is_decided_in_this_method": true, "net_moment_μB_per_formula_unit": 0.0, "dimensions_of_bonding": 2, "is_polar": true, "nearest_neighbours_Å": {"Cr–Se": 2.47, "Nb–S": 2.47}, "neighbours": {"Cr1 and Cr2": "6 Se at 2.47 to 2.49 Å [CrSe₆ trigonal prism]", "Nb1, Nb2, Nb3 and Nb4": "6 S at 2.47 to 2.49 Å and 6 Nb at 3.33 to 3.35 Å [NbS₆ trigonal prism]", "Se1, Se2, Se3 and Se4": "3 Cr at 2.47 to 2.49 Å", "S1, S2, S3, S4, S5, S6, S7 and S8": "3 Nb at 2.47 to 2.49 Å"}, "shortest_distances_of_other_pairs_Å": {"Cr–Cr": 3.32}, "lowest_mixture_of_other_formulas": [{"formula": "CrNb4S8", "space_group": "P6_3/mmc", "share_of_atoms": 0.556, "formation_energy_eV_per_atom": -1.334, "structure_is_from": "the Materials Project"}, {"formula": "Nb2Se9", "space_group": "P-1", "share_of_atoms": 0.251, "formation_energy_eV_per_atom": -0.589, "structure_is_from": "the Materials Project"}, {"formula": "Cr2S3", "space_group": "R-3", "share_of_atoms": 0.171, "formation_energy_eV_per_atom": -1.059, "structure_is_from": "the Materials Project"}, {"formula": "NbSe3", "space_group": "P2_1/m", "share_of_atoms": 0.023, "formation_energy_eV_per_atom": -0.801, "structure_is_from": "the Materials Project"}], "energy_above_that_mixture_meV_per_atom": 98}, "notes_on_the_results": {"notes": ["The crystal's structure is within 0.1 Å of space group R3m.", "The crystal's relaxation began in space group P3m1 with 9 atoms in the primitive cell, and didn't keep that symmetry.", "Through its 6 Se, each Cr shares edges with 6 Cr. Through its 6 S, each Nb shares edges with 6 Nb.", "The strongest bonds, judged by their lengths, form layers, and the shortest contact between those is S–S at 3.61 Å.", "The formation energy is relative to antiferromagnetic bcc Cr, bcc Nb, trigonal Se and orthorhombic S₈."]}, "run_times": {"relaxation_and_ground_state": ["The learned potential PET-OMat, first guess at the structure, which DFT may not use (9 atoms): 9 s on 4 vCPUs (AMD EPYC).", "r²SCAN+rVV10 single point, 4 runs (9 atoms): from 13 s (288 k-points, light settings) to 22 s (98 k-points, spin-polarised) on 4 vCPUs (AMD EPYC), summing to 68 s.", "r²SCAN+rVV10 single point, 37 runs (spin-polarised, light settings): from 8 s (9 atoms, 288 k-points) to 2.7 min (36 atoms, 144 k-points) on 16 vCPUs (AMD EPYC), summing to 22 min.", "r²SCAN+rVV10 relaxation, 11 runs (spin-polarised): from 18 s (9 atoms, 242 k-points, 2 steps) to 4.5 min (36 atoms, 48 k-points, 10 steps) on 16 vCPUs (AMD EPYC), summing to 18 min.", "r²SCAN+rVV10 single point with band energies (36 atoms, 120 k-points, bands at 124 k-points, spin-polarised): 3.8 min on 16 vCPUs (AMD EPYC).", "Together these used 12 vCPU-hours."]}}